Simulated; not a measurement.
{"material": "amorphous Dy₂Sr₂O₅ on GaN", "family": "amorphous insulators on GaN and silicon carbide", "design": {"channel": "GaN", "host": "Dy", "guest": "Sr", "share": 0.5, "nitrogen": 0}, "what": "one periodic stack of amorphous Dy₂Sr₂O₅ and GaN(0001), with two interfaces", "formula": "Dy22Ga120Sr22H18N120O64", "method": "Quenched from the melt with the learned potential PET-MAD, and partly relaxed in r²SCAN (our DFT code) with the channel's inner planes held. The barriers use this stack's line-up, HSE06 edges for the channel, and dielectric-dependent PBE0 edges for the vibrating glass. The channel is two mirrored halves, whose backs are capped with hydrogen and face each other across a gap.", "check_against_measurements": {"summary": "Barriers for holes were compared with 18 photoemission values from three groups, mostly of simple oxides on GaN. A change of insulator within one group's values was 0.63 eV off, against 1.03 eV for predicting no change, but among the metal oxides alone it was hardly better than predicting no change. Barriers for electrons failed the same check (1.6 eV off, no better than no change), and oxynitrides, the interface's own dipole and the other properties are unchecked.", "properties": {"barrier for holes": {"bar": "missed, with an error in a change of 0.63 eV, where 0.5 was allowed and predicting no change gives 1.03", "least_change_taken_as_resolved": "0.65 eV"}}, "failed": {"barrier for electrons": "an error in a change of 1.63 eV, against a bar of 0.50 and 1.60 for predicting no change"}}, "known_limit": "Against 12 measured cases on GaN and SiC, ten of this method's conduction edges were within about 0.8 eV, as often high as low. MgO's was about 3 eV too low, and that of an oxide of Al and Ti 1.5 eV too high. So a change in the barrier for electrons between insulators was no better than predicting none. Where our DFT code holds a lanthanide's 4f shell in the core, it uses pslibrary's PAW files with an added f projector. That projector was set by agreement with VASP, so a repeat in VASP isn't wholly independent.", "caveats": ["The learned potential treated Dy as Y. DFT has Dy with its 4f shell in the core, so the edges leave out any 4f levels.", "By our own rule, a cell is partly crystallised if its cations' strongest Bragg peak is over half a perfect crystal's. Glassy ones have 0.15 to 0.4 of it, and some lie between.", "The hybrid's gaps of these glasses can miss those of real films by about 2 eV either way. Silica's is 9.9 eV against a measured 8.9 (Afanas'ev and Stesmans, 2000), and MgO's barriers on GaN are 2.3 eV for holes and 0.1 for electrons, against a measured 1.2 and 2.8 (Supardan and colleagues, 2019)."], "quench_ps": 13.8, "partly_crystallised": false, "strongest_bragg_peak_of_the_cations": 0.427, "barriers_ev": {"electrons": 1.398, "holes": 0.34}, "r2scan_gap_at_one_k_point_ev": 1.629, "largest_force_left_ev_angstrom": 0.117, "structure_from_learned_potential": {"lattice_angstrom": [[9.567, 5.524, 0.0], [-9.567, 5.524, 0.0], [0.0, 0.0, 48.898]], "sites_fractional": [["Ga", 0.0014, 0.5049, 0.5631], ["Ga", 0.1638, 0.8304, 0.5761], ["Ga", 0.0114, 0.001, 0.5749], ["Ga", 0.1607, 0.3269, 0.5749], ["Ga", 0.3361, 0.6622, 0.5768], ["Ga", 0.3417, 0.1815, 0.5733], ["Ga", 0.506, 0.5048, 0.5742], ["Ga", 0.6842, 0.8501, 0.5741], ["Ga", 0.4918, 1.0, 0.5774], ["Ga", 0.6688, 0.3315, 0.574], ["Ga", 0.8308, 0.6673, 0.574], ["Ga", 0.8307, 0.1701, 0.5736], ["N", 0.1736, 0.6702, 0.5607], ["N", 0.3289, 0.0018, 0.5624], ["N", 0.169, 0.1686, 0.5603], ["N", 0.3312, 0.4951, 0.5619], ["N", 0.5027, 0.8359, 0.5638], ["N", 0.5103, 0.3418, 0.5597], ["N", 0.6699, 0.6757, 0.5605], ["N", 0.8492, 0.0132, 0.5602], ["N", 0.6603, 0.1611, 0.5609], ["N", 0.8321, 0.5012, 0.5596], ["N", 0.0, 0.8314, 0.5611], ["N", 0.9992, 0.3355, 0.5599], ["Ga", 0.1714, 0.6709, 0.5199], ["Ga", 0.3333, 0.0006, 0.5218], ["Ga", 0.1666, 0.1664, 0.5208], ["Ga", 0.3331, 0.4992, 0.5217], ["Ga", 0.5008, 0.8343, 0.5223], ["Ga", 0.501, 0.3346, 0.5204], ["Ga", 0.6667, 0.6679, 0.5209], ["Ga", 0.8358, 0.0013, 0.5207], ["Ga", 0.6649, 0.1652, 0.5211], ["Ga", 0.8296, 0.4999, 0.5194], ["Ga", 0.0002, 0.8335, 0.5212], ["Ga", 0.0001, 0.3304, 0.5195], ["N", 0.0, 0.5, 0.5076], ["N", 0.1667, 0.8333, 0.5076], ["N", 0.0, 0.0, 0.5076], ["N", 0.1667, 0.3333, 0.5076], ["N", 0.3333, 0.6667, 0.5076], ["N", 0.3333, 0.1667, 0.5076], ["N", 0.5, 0.5, 0.5076], ["N", 0.6667, 0.8333, 0.5076], ["N", 0.5, 0.0, 0.5076], ["N", 0.6667, 0.3333, 0.5076], ["N", 0.8333, 0.6667, 0.5076], ["N", 0.8333, 0.1667, 0.5076], ["Ga", 0.0, 0.5, 0.4676], ["Ga", 0.1667, 0.8333, 0.4676], ["Ga", 0.0, 0.0, 0.4676], ["Ga", 0.1667, 0.3333, 0.4676], ["Ga", 0.3333, 0.6667, 0.4676], ["Ga", 0.3333, 0.1667, 0.4676], ["Ga", 0.5, 0.5, 0.4676], ["Ga", 0.6667, 0.8333, 0.4676], ["Ga", 0.5, 0.0, 0.4676], ["Ga", 0.6667, 0.3333, 0.4676], ["Ga", 0.8333, 0.6667, 0.4676], ["Ga", 0.8333, 0.1667, 0.4676], ["N", 0.1667, 0.6667, 0.4545], ["N", 0.3333, 1.0, 0.4545], ["N", 0.1667, 0.1667, 0.4545], ["N", 0.3333, 0.5, 0.4545], ["N", 0.5, 0.8333, 0.4545], ["N", 0.5, 0.3333, 0.4545], ["N", 0.6667, 0.6667, 0.4545], ["N", 0.8333, 1.0, 0.4545], ["N", 0.6667, 0.1667, 0.4545], ["N", 0.8333, 0.5, 0.4545], ["N", 0.0, 0.8333, 0.4545], ["N", 1.0, 0.3333, 0.4545], ["Ga", 0.1667, 0.6667, 0.4145], ["Ga", 0.3333, 1.0, 0.4145], ["Ga", 0.1667, 0.1667, 0.4145], ["Ga", 0.3333, 0.5, 0.4145], ["Ga", 0.5, 0.8333, 0.4145], ["Ga", 0.5, 0.3333, 0.4145], ["Ga", 0.6667, 0.6667, 0.4145], ["Ga", 0.8333, 1.0, 0.4145], ["Ga", 0.6667, 0.1667, 0.4145], ["Ga", 0.8333, 0.5, 0.4145], ["Ga", 0.0, 0.8333, 0.4145], ["Ga", 1.0, 0.3333, 0.4145], ["N", 0.0, 0.5, 0.4014], ["N", 0.1667, 0.8333, 0.4014], ["N", 0.0, 0.0, 0.4014], ["N", 0.1667, 0.3333, 0.4014], ["N", 0.3333, 0.6667, 0.4014], ["N", 0.3333, 0.1667, 0.4014], ["N", 0.5, 0.5, 0.4014], ["N", 0.6667, 0.8333, 0.4014], ["N", 0.5, 0.0, 0.4014], ["N", 0.6667, 0.3333, 0.4014], ["N", 0.8333, 0.6667, 0.4014], ["N", 0.8333, 0.1667, 0.4014], ["Ga", 0.0, 0.5, 0.3613], ["Ga", 0.1667, 0.8333, 0.3613], ["Ga", 0.0, 0.0, 0.3613], ["Ga", 0.1667, 0.3333, 0.3613], ["Ga", 0.3333, 0.6667, 0.3613], ["Ga", 0.3333, 0.1667, 0.3613], ["Ga", 0.5, 0.5, 0.3613], ["Ga", 0.6667, 0.8333, 0.3613], ["Ga", 0.5, 0.0, 0.3613], ["Ga", 0.6667, 0.3333, 0.3613], ["Ga", 0.8333, 0.6667, 0.3613], ["Ga", 0.8333, 0.1667, 0.3613], ["N", 0.1667, 0.6667, 0.3483], ["N", 0.3333, 1.0, 0.3483], ["N", 0.1667, 0.1667, 0.3483], ["N", 0.3333, 0.5, 0.3483], ["N", 0.5, 0.8333, 0.3483], ["N", 0.5, 0.3333, 0.3483], ["N", 0.6667, 0.6667, 0.3483], ["N", 0.8333, 1.0, 0.3483], ["N", 0.6667, 0.1667, 0.3483], ["N", 0.8333, 0.5, 0.3483], ["N", 0.0, 0.8333, 0.3483], ["N", 1.0, 0.3333, 0.3483], ["H", 0.3333, 1.0, 0.3274], ["H", 0.1667, 0.1667, 0.3274], ["H", 0.3333, 0.5, 0.3274], ["H", 0.5, 0.8333, 0.3274], ["H", 0.6667, 0.6667, 0.3274], ["H", 0.6667, 0.1667, 0.3274], ["H", 0.8333, 0.5, 0.3274], ["H", 0.0, 0.8333, 0.3274], ["H", 1.0, 0.3333, 0.3274], ["Ga", 0.0004, 0.5066, 0.0098], ["Ga", 0.1722, 0.8362, 0.9982], ["Ga", 0.0013, 0.0003, 0.9976], ["Ga", 0.1694, 0.3344, 0.0077], ["Ga", 0.3302, 0.6626, 0.9985], ["Ga", 0.3348, 0.1677, 0.998], ["Ga", 0.5048, 0.5004, 0.0071], ["Ga", 0.663, 0.8359, 0.9982], ["Ga", 0.5015, 0.0027, 0.9981], ["Ga", 0.6666, 0.3309, 0.9978], ["Ga", 0.8372, 0.6709, 0.9988], ["Ga", 0.8369, 0.1696, 0.9964], ["N", 0.1701, 0.6698, 0.0145], ["N", 0.3352, 0.0042, 0.0127], ["N", 0.167, 0.1663, 0.0129], ["N", 0.3373, 0.5001, 0.0146], ["N", 0.4945, 0.831, 0.0124], ["N", 0.5017, 0.3321, 0.0134], ["N", 0.6691, 0.6705, 0.0127], ["N", 0.8351, 0.002, 0.0117], ["N", 0.6726, 0.1692, 0.0121], ["N", 0.8296, 0.4999, 0.0134], ["N", 0.0033, 0.8361, 0.0125], ["N", 0.0033, 0.3381, 0.0136], ["Ga", 0.1702, 0.6706, 0.0542], ["Ga", 0.3341, 0.0002, 0.0523], ["Ga", 0.1666, 0.1632, 0.0535], ["Ga", 0.3345, 0.5022, 0.055], ["Ga", 0.5, 0.8342, 0.0522], ["Ga", 0.4998, 0.3306, 0.0536], ["Ga", 0.6693, 0.6701, 0.0534], ["Ga", 0.8339, 0.0004, 0.0518], ["Ga", 0.6673, 0.1663, 0.052], ["Ga", 0.8293, 0.4997, 0.0539], ["Ga", 0.0013, 0.8342, 0.0523], ["Ga", 0.9978, 0.331, 0.0548], ["N", 0.0, 0.5, 0.0662], ["N", 0.1667, 0.8333, 0.0662], ["N", 0.0, 0.0, 0.0662], ["N", 0.1667, 0.3333, 0.0662], ["N", 0.3333, 0.6667, 0.0662], ["N", 0.3333, 0.1667, 0.0662], ["N", 0.5, 0.5, 0.0662], ["N", 0.6667, 0.8333, 0.0662], ["N", 0.5, 0.0, 0.0662], ["N", 0.6667, 0.3333, 0.0662], ["N", 0.8333, 0.6667, 0.0662], ["N", 0.8333, 0.1667, 0.0662], ["Ga", 0.0, 0.5, 0.1062], ["Ga", 0.1667, 0.8333, 0.1062], ["Ga", 0.0, 0.0, 0.1062], ["Ga", 0.1667, 0.3333, 0.1062], ["Ga", 0.3333, 0.6667, 0.1062], ["Ga", 0.3333, 0.1667, 0.1062], ["Ga", 0.5, 0.5, 0.1062], ["Ga", 0.6667, 0.8333, 0.1062], ["Ga", 0.5, 0.0, 0.1062], ["Ga", 0.6667, 0.3333, 0.1062], ["Ga", 0.8333, 0.6667, 0.1062], ["Ga", 0.8333, 0.1667, 0.1062], ["N", 0.1667, 0.6667, 0.1193], ["N", 0.3333, 1.0, 0.1193], ["N", 0.1667, 0.1667, 0.1193], ["N", 0.3333, 0.5, 0.1193], ["N", 0.5, 0.8333, 0.1193], ["N", 0.5, 0.3333, 0.1193], ["N", 0.6667, 0.6667, 0.1193], ["N", 0.8333, 1.0, 0.1193], ["N", 0.6667, 0.1667, 0.1193], ["N", 0.8333, 0.5, 0.1193], ["N", 0.0, 0.8333, 0.1193], ["N", 1.0, 0.3333, 0.1193], ["Ga", 0.1667, 0.6667, 0.1593], ["Ga", 0.3333, 1.0, 0.1593], ["Ga", 0.1667, 0.1667, 0.1593], ["Ga", 0.3333, 0.5, 0.1593], ["Ga", 0.5, 0.8333, 0.1593], ["Ga", 0.5, 0.3333, 0.1593], ["Ga", 0.6667, 0.6667, 0.1593], ["Ga", 0.8333, 1.0, 0.1593], ["Ga", 0.6667, 0.1667, 0.1593], ["Ga", 0.8333, 0.5, 0.1593], ["Ga", 0.0, 0.8333, 0.1593], ["Ga", 1.0, 0.3333, 0.1593], ["N", 0.0, 0.5, 0.1724], ["N", 0.1667, 0.8333, 0.1724], ["N", 0.0, 0.0, 0.1724], ["N", 0.1667, 0.3333, 0.1724], ["N", 0.3333, 0.6667, 0.1724], ["N", 0.3333, 0.1667, 0.1724], ["N", 0.5, 0.5, 0.1724], ["N", 0.6667, 0.8333, 0.1724], ["N", 0.5, 0.0, 0.1724], ["N", 0.6667, 0.3333, 0.1724], ["N", 0.8333, 0.6667, 0.1724], ["N", 0.8333, 0.1667, 0.1724], ["Ga", 0.0, 0.5, 0.2125], ["Ga", 0.1667, 0.8333, 0.2125], ["Ga", 0.0, 0.0, 0.2125], ["Ga", 0.1667, 0.3333, 0.2125], ["Ga", 0.3333, 0.6667, 0.2125], ["Ga", 0.3333, 0.1667, 0.2125], ["Ga", 0.5, 0.5, 0.2125], ["Ga", 0.6667, 0.8333, 0.2125], ["Ga", 0.5, 0.0, 0.2125], ["Ga", 0.6667, 0.3333, 0.2125], ["Ga", 0.8333, 0.6667, 0.2125], ["Ga", 0.8333, 0.1667, 0.2125], ["N", 0.1667, 0.6667, 0.2255], ["N", 0.3333, 1.0, 0.2255], ["N", 0.1667, 0.1667, 0.2255], ["N", 0.3333, 0.5, 0.2255], ["N", 0.5, 0.8333, 0.2255], ["N", 0.5, 0.3333, 0.2255], ["N", 0.6667, 0.6667, 0.2255], ["N", 0.8333, 1.0, 0.2255], ["N", 0.6667, 0.1667, 0.2255], ["N", 0.8333, 0.5, 0.2255], ["N", 0.0, 0.8333, 0.2255], ["N", 1.0, 0.3333, 0.2255], ["H", 0.3333, 1.0, 0.2464], ["H", 0.1667, 0.1667, 0.2464], ["H", 0.3333, 0.5, 0.2464], ["H", 0.5, 0.8333, 0.2464], ["H", 0.6667, 0.6667, 0.2464], ["H", 0.6667, 0.1667, 0.2464], ["H", 0.8333, 0.5, 0.2464], ["H", 0.0, 0.8333, 0.2464], ["H", 1.0, 0.3333, 0.2464], ["O", 0.9122, 0.0945, 0.7256], ["O", 0.1434, 0.9987, 0.9085], ["Dy", 0.5958, 0.7925, 0.8132], ["Dy", 0.9246, 0.0869, 0.6314], ["O", 0.4848, 0.4581, 0.8426], ["Dy", 0.6382, 0.4937, 0.8124], ["O", 0.2913, 0.5998, 0.9641], ["Sr", 0.8634, 0.8979, 0.7618], ["O", 0.747, 0.3151, 0.7889], ["O", 0.7053, 0.6831, 0.7886], ["Sr", 0.1031, 0.3289, 0.7035], ["Sr", 0.1291, 0.9881, 0.7057], ["O", 0.1922, 0.5197, 0.6678], ["O", 0.3167, 0.6347, 0.6139], ["O", 0.0163, 0.4431, 0.7388], ["O", 0.8942, 0.2046, 0.9612], ["O", 0.8437, 0.1801, 0.6674], ["O", 0.4617, 0.0067, 0.6158], ["O", 0.1663, 0.8937, 0.6652], ["Dy", 0.9334, 0.4242, 0.8243], ["O", 0.4999, 0.1642, 0.8502], ["O", 0.4187, 0.6678, 0.8914], ["O", 0.1771, 0.8129, 0.9622], ["O", 0.0728, 0.3543, 0.7976], ["O", 0.679, 0.9619, 0.9043], ["Dy", 0.7563, 0.9744, 0.6936], ["O", 0.9651, 0.5879, 0.9154], ["Dy", 0.4427, 0.3245, 0.696], ["Dy", 0.646, 0.7504, 0.8876], ["Sr", 0.2864, 0.7422, 0.8624], ["O", 0.0958, 0.4978, 0.8559], ["O", 0.5062, 0.0196, 0.9616], ["O", 0.8262, 0.189, 0.611], ["Dy", 0.2711, 0.0618, 0.8715], ["O", 0.0547, 0.0265, 0.7936], ["O", 0.8603, 0.8884, 0.6675], ["O", 0.4159, 0.0338, 0.7901], ["Dy", 0.6038, 0.0661, 0.8771], ["Dy", 0.488, 0.1603, 0.9339], ["Sr", 0.9127, 0.7154, 0.869], ["O", 0.3434, 0.4368, 0.7186], ["Sr", 0.8124, 0.3862, 0.6931], ["Sr", 0.8852, 0.2113, 0.7666], ["O", 0.6866, 0.3282, 0.6112], ["Dy", 0.5963, 0.1035, 0.8145], ["Dy", 0.821, 0.9896, 0.9376], ["O", 0.824, 0.6449, 0.611], ["O", 0.0508, 0.9984, 0.6139], ["Dy", 0.5743, 0.3685, 0.8724], ["Sr", 0.2767, 0.4199, 0.8736], ["Dy", 0.6501, 0.1493, 0.6386], ["Sr", 0.5109, 0.2129, 0.7575], ["Sr", 0.4214, 0.6506, 0.6954], ["Sr", 0.0739, 0.4595, 0.945], ["Sr", 0.4332, 0.8102, 0.9343], ["Dy", 0.6597, 0.4724, 0.6365], ["Dy", 0.267, 0.0719, 0.6357], ["O", 0.0181, 0.0075, 0.96], ["Sr", 0.5803, 0.7392, 0.6353], ["O", 0.5508, 0.8902, 0.6694], ["Dy", 0.7541, 0.5051, 0.9303], ["O", 0.5308, 0.5309, 0.611], ["O", 0.745, 0.8063, 0.8471], ["O", 0.1529, 0.8584, 0.8506], ["Sr", 0.3168, 0.4108, 0.6363], ["O", 0.3566, 0.1462, 0.7208], ["O", 0.6742, 0.4588, 0.7213], ["O", 0.3385, 0.1947, 0.9614], ["O", 0.8511, 0.5876, 0.6658], ["Sr", 0.253, 0.2661, 0.8061], ["O", 0.1049, 0.295, 0.6117], ["Dy", 0.0246, 0.8241, 0.9362], ["O", 0.7859, 0.4886, 0.8438], ["O", 0.1775, 0.1775, 0.8515], ["O", 0.7273, 0.9965, 0.7947], ["O", 0.6516, 0.8417, 0.9616], ["O", 0.6546, 0.7723, 0.7184], ["O", 0.9338, 0.7679, 0.7295], ["O", 0.5246, 0.9085, 0.8412], ["O", 0.6538, 0.3402, 0.9612], ["O", 0.1073, 0.3157, 0.9134], ["O", 0.3868, 0.2623, 0.9018], ["Sr", 0.309, 0.7973, 0.6464], ["O", 0.3581, 0.24, 0.6088], ["Dy", 0.1778, 0.543, 0.7749], ["Sr", 0.9232, 0.3574, 0.8884], ["O", 0.2515, 0.2061, 0.6677], ["O", 0.479, 0.373, 0.7828], ["O", 0.5534, 0.5492, 0.6699], ["O", 0.3994, 0.6472, 0.7864], ["Sr", 0.9312, 0.057, 0.8343], ["Dy", 0.1959, 0.1872, 0.929], ["Dy", 0.7629, 0.6698, 0.6993], ["O", 0.7494, 0.9064, 0.6098], ["O", 0.6736, 0.2836, 0.9036], ["O", 0.8052, 0.2101, 0.8477], ["O", 0.5972, 0.2794, 0.666], ["Dy", 0.9709, 0.7889, 0.6402], ["O", 0.0559, 0.6215, 0.7933], ["Sr", 0.0482, 0.4662, 0.6285], ["O", 0.8402, 0.6655, 0.9622], ["Sr", 0.5159, 0.5648, 0.7547], ["Sr", 0.8808, 0.5584, 0.7568], ["Sr", 0.1732, 0.8911, 0.8015], ["O", 0.1441, 0.7996, 0.6132], ["O", 0.4114, 0.9856, 0.9005], ["O", 0.8484, 0.836, 0.9123], ["O", 0.6706, 0.5621, 0.8961]]}, "structure_after_r2scan": {"lattice_angstrom": [[9.567, 5.524, 0.0], [-9.567, 5.524, 0.0], [0.0, 0.0, 48.898]], "sites_fractional": [["Ga", 0.0004, 0.5043, 0.5634], ["Ga", 0.1631, 0.832, 0.576], ["Ga", 0.0084, 0.9993, 0.5748], ["Ga", 0.1589, 0.3243, 0.5748], ["Ga", 0.333, 0.6597, 0.5768], ["Ga", 0.3413, 0.1797, 0.5736], ["Ga", 0.5039, 0.5033, 0.574], ["Ga", 0.6812, 0.8478, 0.5741], ["Ga", 0.4913, 0.9969, 0.5769], ["Ga", 0.6674, 0.3296, 0.574], ["Ga", 0.8293, 0.6655, 0.574], ["Ga", 0.8294, 0.1689, 0.5736], ["N", 0.1718, 0.6705, 0.5609], ["N", 0.3293, 0.0016, 0.5621], ["N", 0.1682, 0.1664, 0.5604], ["N", 0.329, 0.4931, 0.5617], ["N", 0.5006, 0.8328, 0.5633], ["N", 0.509, 0.3406, 0.5598], ["N", 0.6687, 0.6743, 0.5605], ["N", 0.8471, 0.0116, 0.5602], ["N", 0.6595, 0.1598, 0.5607], ["N", 0.8307, 0.4996, 0.5596], ["N", 0.9982, 0.8303, 0.561], ["N", 0.9981, 0.3348, 0.5599], ["Ga", 0.1713, 0.6711, 0.5202], ["Ga", 0.3333, 0.0008, 0.5219], ["Ga", 0.1666, 0.1661, 0.521], ["Ga", 0.3328, 0.4989, 0.5217], ["Ga", 0.5005, 0.8339, 0.5223], ["Ga", 0.5009, 0.3344, 0.5206], ["Ga", 0.6666, 0.6678, 0.521], ["Ga", 0.8357, 0.0012, 0.5208], ["Ga", 0.6647, 0.1649, 0.5211], ["Ga", 0.8295, 0.4998, 0.5196], ["Ga", 0.9999, 0.8334, 0.5212], ["Ga", 1.0, 0.3304, 0.5197], ["N", 0.0, 0.5, 0.5076], ["N", 0.1667, 0.8333, 0.5076], ["N", 0.0, 0.0, 0.5076], ["N", 0.1667, 0.3333, 0.5076], ["N", 0.3333, 0.6667, 0.5076], ["N", 0.3333, 0.1667, 0.5076], ["N", 0.5, 0.5, 0.5076], ["N", 0.6667, 0.8333, 0.5076], ["N", 0.5, 0.0, 0.5076], ["N", 0.6667, 0.3333, 0.5076], ["N", 0.8333, 0.6667, 0.5076], ["N", 0.8333, 0.1667, 0.5076], ["Ga", 0.0, 0.5, 0.4676], ["Ga", 0.1667, 0.8333, 0.4676], ["Ga", 0.0, 0.0, 0.4676], ["Ga", 0.1667, 0.3333, 0.4676], ["Ga", 0.3333, 0.6667, 0.4676], ["Ga", 0.3333, 0.1667, 0.4676], ["Ga", 0.5, 0.5, 0.4676], ["Ga", 0.6667, 0.8333, 0.4676], ["Ga", 0.5, 0.0, 0.4676], ["Ga", 0.6667, 0.3333, 0.4676], ["Ga", 0.8333, 0.6667, 0.4676], ["Ga", 0.8333, 0.1667, 0.4676], ["N", 0.1667, 0.6667, 0.4545], ["N", 0.3333, 1.0, 0.4545], ["N", 0.1667, 0.1667, 0.4545], ["N", 0.3333, 0.5, 0.4545], ["N", 0.5, 0.8333, 0.4545], ["N", 0.5, 0.3333, 0.4545], ["N", 0.6667, 0.6667, 0.4545], ["N", 0.8333, 1.0, 0.4545], ["N", 0.6667, 0.1667, 0.4545], ["N", 0.8333, 0.5, 0.4545], ["N", 0.0, 0.8333, 0.4545], ["N", 1.0, 0.3333, 0.4545], ["Ga", 0.1667, 0.6667, 0.4145], ["Ga", 0.3333, 1.0, 0.4145], ["Ga", 0.1667, 0.1667, 0.4145], ["Ga", 0.3333, 0.5, 0.4145], ["Ga", 0.5, 0.8333, 0.4145], ["Ga", 0.5, 0.3333, 0.4145], ["Ga", 0.6667, 0.6667, 0.4145], ["Ga", 0.8333, 1.0, 0.4145], ["Ga", 0.6667, 0.1667, 0.4145], ["Ga", 0.8333, 0.5, 0.4145], ["Ga", 0.0, 0.8333, 0.4145], ["Ga", 1.0, 0.3333, 0.4145], ["N", 0.0, 0.5, 0.4014], ["N", 0.1667, 0.8333, 0.4014], ["N", 0.0, 0.0, 0.4014], ["N", 0.1667, 0.3333, 0.4014], ["N", 0.3333, 0.6667, 0.4014], ["N", 0.3333, 0.1667, 0.4014], ["N", 0.5, 0.5, 0.4014], ["N", 0.6667, 0.8333, 0.4014], ["N", 0.5, 0.0, 0.4014], ["N", 0.6667, 0.3333, 0.4014], ["N", 0.8333, 0.6667, 0.4014], ["N", 0.8333, 0.1667, 0.4014], ["Ga", 0.0, 0.5, 0.3613], ["Ga", 0.1667, 0.8333, 0.3613], ["Ga", 0.0, 0.0, 0.3613], ["Ga", 0.1667, 0.3333, 0.3613], ["Ga", 0.3333, 0.6667, 0.3613], ["Ga", 0.3333, 0.1667, 0.3613], ["Ga", 0.5, 0.5, 0.3613], ["Ga", 0.6667, 0.8333, 0.3613], ["Ga", 0.5, 0.0, 0.3613], ["Ga", 0.6667, 0.3333, 0.3613], ["Ga", 0.8333, 0.6667, 0.3613], ["Ga", 0.8333, 0.1667, 0.3613], ["N", 0.1667, 0.6667, 0.3483], ["N", 0.3333, 1.0, 0.3483], ["N", 0.1667, 0.1667, 0.3483], ["N", 0.3333, 0.5, 0.3483], ["N", 0.5, 0.8333, 0.3483], ["N", 0.5, 0.3333, 0.3483], ["N", 0.6667, 0.6667, 0.3483], ["N", 0.8333, 1.0, 0.3483], ["N", 0.6667, 0.1667, 0.3483], ["N", 0.8333, 0.5, 0.3483], ["N", 0.0, 0.8333, 0.3483], ["N", 1.0, 0.3333, 0.3483], ["H", 0.3333, 1.0, 0.3274], ["H", 0.1667, 0.1667, 0.3274], ["H", 0.3333, 0.5, 0.3274], ["H", 0.5, 0.8333, 0.3274], ["H", 0.6667, 0.6667, 0.3274], ["H", 0.6667, 0.1667, 0.3274], ["H", 0.8333, 0.5, 0.3274], ["H", 0.0, 0.8333, 0.3274], ["H", 1.0, 0.3333, 0.3274], ["Ga", 0.9999, 0.5051, 0.0091], ["Ga", 0.1696, 0.8329, 0.9979], ["Ga", 0.9986, 0.9966, 0.9972], ["Ga", 0.1679, 0.3331, 0.0064], ["Ga", 0.3283, 0.66, 0.9986], ["Ga", 0.3327, 0.1652, 0.9976], ["Ga", 0.5029, 0.4982, 0.0064], ["Ga", 0.6609, 0.8326, 0.9982], ["Ga", 0.4991, 0.9997, 0.9978], ["Ga", 0.664, 0.3277, 0.9974], ["Ga", 0.8347, 0.6674, 0.9985], ["Ga", 0.8345, 0.1661, 0.9963], ["N", 0.1691, 0.6681, 0.0146], ["N", 0.333, 0.0016, 0.0125], ["N", 0.1648, 0.1644, 0.0125], ["N", 0.3359, 0.498, 0.0147], ["N", 0.4933, 0.829, 0.0124], ["N", 0.4997, 0.33, 0.0132], ["N", 0.6676, 0.668, 0.0128], ["N", 0.8332, 0.9991, 0.0117], ["N", 0.6702, 0.1663, 0.012], ["N", 0.8284, 0.4969, 0.0132], ["N", 0.001, 0.8331, 0.0124], ["N", 0.001, 0.3355, 0.0135], ["Ga", 0.1698, 0.6703, 0.054], ["Ga", 0.3337, 0.9999, 0.052], ["Ga", 0.1663, 0.1633, 0.053], ["Ga", 0.3341, 0.5016, 0.0546], ["Ga", 0.4996, 0.8339, 0.052], ["Ga", 0.4996, 0.3305, 0.0532], ["Ga", 0.6689, 0.6696, 0.0532], ["Ga", 0.8336, 0.9999, 0.0516], ["Ga", 0.6669, 0.1659, 0.0517], ["Ga", 0.8292, 0.4995, 0.0535], ["Ga", 0.0009, 0.8339, 0.052], ["Ga", 0.9979, 0.3309, 0.0543], ["N", 0.0, 0.5, 0.0662], ["N", 0.1667, 0.8333, 0.0662], ["N", 0.0, 0.0, 0.0662], ["N", 0.1667, 0.3333, 0.0662], ["N", 0.3333, 0.6667, 0.0662], ["N", 0.3333, 0.1667, 0.0662], ["N", 0.5, 0.5, 0.0662], ["N", 0.6667, 0.8333, 0.0662], ["N", 0.5, 0.0, 0.0662], ["N", 0.6667, 0.3333, 0.0662], ["N", 0.8333, 0.6667, 0.0662], ["N", 0.8333, 0.1667, 0.0662], ["Ga", 0.0, 0.5, 0.1062], ["Ga", 0.1667, 0.8333, 0.1062], ["Ga", 0.0, 0.0, 0.1062], ["Ga", 0.1667, 0.3333, 0.1062], ["Ga", 0.3333, 0.6667, 0.1062], ["Ga", 0.3333, 0.1667, 0.1062], ["Ga", 0.5, 0.5, 0.1062], ["Ga", 0.6667, 0.8333, 0.1062], ["Ga", 0.5, 0.0, 0.1062], ["Ga", 0.6667, 0.3333, 0.1062], ["Ga", 0.8333, 0.6667, 0.1062], ["Ga", 0.8333, 0.1667, 0.1062], ["N", 0.1667, 0.6667, 0.1193], ["N", 0.3333, 1.0, 0.1193], ["N", 0.1667, 0.1667, 0.1193], ["N", 0.3333, 0.5, 0.1193], ["N", 0.5, 0.8333, 0.1193], ["N", 0.5, 0.3333, 0.1193], ["N", 0.6667, 0.6667, 0.1193], ["N", 0.8333, 1.0, 0.1193], ["N", 0.6667, 0.1667, 0.1193], ["N", 0.8333, 0.5, 0.1193], ["N", 0.0, 0.8333, 0.1193], ["N", 1.0, 0.3333, 0.1193], ["Ga", 0.1667, 0.6667, 0.1593], ["Ga", 0.3333, 1.0, 0.1593], ["Ga", 0.1667, 0.1667, 0.1593], ["Ga", 0.3333, 0.5, 0.1593], ["Ga", 0.5, 0.8333, 0.1593], ["Ga", 0.5, 0.3333, 0.1593], ["Ga", 0.6667, 0.6667, 0.1593], ["Ga", 0.8333, 1.0, 0.1593], ["Ga", 0.6667, 0.1667, 0.1593], ["Ga", 0.8333, 0.5, 0.1593], ["Ga", 0.0, 0.8333, 0.1593], ["Ga", 1.0, 0.3333, 0.1593], ["N", 0.0, 0.5, 0.1724], ["N", 0.1667, 0.8333, 0.1724], ["N", 0.0, 0.0, 0.1724], ["N", 0.1667, 0.3333, 0.1724], ["N", 0.3333, 0.6667, 0.1724], ["N", 0.3333, 0.1667, 0.1724], ["N", 0.5, 0.5, 0.1724], ["N", 0.6667, 0.8333, 0.1724], ["N", 0.5, 0.0, 0.1724], ["N", 0.6667, 0.3333, 0.1724], ["N", 0.8333, 0.6667, 0.1724], ["N", 0.8333, 0.1667, 0.1724], ["Ga", 0.0, 0.5, 0.2125], ["Ga", 0.1667, 0.8333, 0.2125], ["Ga", 0.0, 0.0, 0.2125], ["Ga", 0.1667, 0.3333, 0.2125], ["Ga", 0.3333, 0.6667, 0.2125], ["Ga", 0.3333, 0.1667, 0.2125], ["Ga", 0.5, 0.5, 0.2125], ["Ga", 0.6667, 0.8333, 0.2125], ["Ga", 0.5, 0.0, 0.2125], ["Ga", 0.6667, 0.3333, 0.2125], ["Ga", 0.8333, 0.6667, 0.2125], ["Ga", 0.8333, 0.1667, 0.2125], ["N", 0.1667, 0.6667, 0.2255], ["N", 0.3333, 1.0, 0.2255], ["N", 0.1667, 0.1667, 0.2255], ["N", 0.3333, 0.5, 0.2255], ["N", 0.5, 0.8333, 0.2255], ["N", 0.5, 0.3333, 0.2255], ["N", 0.6667, 0.6667, 0.2255], ["N", 0.8333, 1.0, 0.2255], ["N", 0.6667, 0.1667, 0.2255], ["N", 0.8333, 0.5, 0.2255], ["N", 0.0, 0.8333, 0.2255], ["N", 1.0, 0.3333, 0.2255], ["H", 0.3333, 1.0, 0.2464], ["H", 0.1667, 0.1667, 0.2464], ["H", 0.3333, 0.5, 0.2464], ["H", 0.5, 0.8333, 0.2464], ["H", 0.6667, 0.6667, 0.2464], ["H", 0.6667, 0.1667, 0.2464], ["H", 0.8333, 0.5, 0.2464], ["H", 0.0, 0.8333, 0.2464], ["H", 1.0, 0.3333, 0.2464], ["O", 0.8952, 0.0764, 0.7256], ["O", 0.1364, 0.9858, 0.9086], ["Dy", 0.5783, 0.7686, 0.8136], ["Dy", 0.9141, 0.0795, 0.6319], ["O", 0.4715, 0.4364, 0.8413], ["Dy", 0.6213, 0.4644, 0.8109], ["O", 0.2857, 0.5908, 0.9645], ["Sr", 0.8447, 0.8782, 0.7617], ["O", 0.7233, 0.297, 0.7899], ["O", 0.6873, 0.6575, 0.7884], ["Sr", 0.0879, 0.3087, 0.7034], ["Sr", 0.1179, 0.9729, 0.7066], ["O", 0.1768, 0.4993, 0.6678], ["O", 0.3077, 0.6292, 0.6137], ["O", 0.9961, 0.4234, 0.7388], ["O", 0.8907, 0.1961, 0.9611], ["O", 0.8287, 0.1656, 0.6672], ["O", 0.4647, 0.9967, 0.6149], ["O", 0.1535, 0.8819, 0.6659], ["Dy", 0.9159, 0.4033, 0.8246], ["O", 0.4866, 0.1449, 0.8501], ["O", 0.4072, 0.6519, 0.8917], ["O", 0.1665, 0.8, 0.9621], ["O", 0.051, 0.3338, 0.7972], ["O", 0.6696, 0.9475, 0.9043], ["Dy", 0.7406, 0.9577, 0.6935], ["O", 0.9545, 0.5778, 0.9156], ["Dy", 0.4324, 0.3107, 0.6955], ["Dy", 0.6352, 0.7368, 0.8878], ["Sr", 0.2712, 0.7244, 0.8631], ["O", 0.0794, 0.4787, 0.8562], ["O", 0.4984, 0.0104, 0.9614], ["O", 0.8242, 0.1878, 0.6109], ["Dy", 0.2601, 0.0468, 0.8712], ["O", 0.0385, 0.008, 0.7931], ["O", 0.8437, 0.8751, 0.6666], ["O", 0.3977, 0.0104, 0.7901], ["Dy", 0.5917, 0.0488, 0.8767], ["Dy", 0.4799, 0.1502, 0.9331], ["Sr", 0.8969, 0.6974, 0.8676], ["O", 0.3301, 0.4175, 0.7176], ["Sr", 0.8054, 0.3789, 0.6932], ["Sr", 0.8635, 0.1923, 0.7663], ["O", 0.6847, 0.3249, 0.611], ["Dy", 0.5778, 0.08, 0.8145], ["Dy", 0.8149, 0.9788, 0.9371], ["O", 0.8194, 0.6385, 0.6107], ["O", 0.0402, 0.994, 0.6139], ["Dy", 0.5651, 0.3534, 0.8717], ["Sr", 0.2674, 0.4018, 0.8734], ["Dy", 0.6445, 0.1462, 0.6382], ["Sr", 0.491, 0.1888, 0.7574], ["Sr", 0.4047, 0.6344, 0.6957], ["Sr", 0.0704, 0.4525, 0.9437], ["Sr", 0.4289, 0.8016, 0.9341], ["Dy", 0.6511, 0.465, 0.6364], ["Dy", 0.2474, 0.0603, 0.6356], ["O", 0.0117, 0.9963, 0.9596], ["Sr", 0.5752, 0.7332, 0.6359], ["O", 0.5362, 0.8721, 0.6701], ["Dy", 0.7432, 0.495, 0.9297], ["O", 0.5238, 0.526, 0.6108], ["O", 0.7307, 0.7894, 0.8472], ["O", 0.139, 0.842, 0.8512], ["Sr", 0.3096, 0.4032, 0.637], ["O", 0.3494, 0.1274, 0.7189], ["O", 0.6579, 0.4443, 0.7204], ["O", 0.334, 0.1891, 0.9611], ["O", 0.8398, 0.5793, 0.6655], ["Sr", 0.2356, 0.2492, 0.806], ["O", 0.1002, 0.2873, 0.6112], ["Dy", 0.0141, 0.8095, 0.9353], ["O", 0.7699, 0.4688, 0.8438], ["O", 0.1633, 0.1582, 0.8515], ["O", 0.7062, 0.9722, 0.7948], ["O", 0.647, 0.8335, 0.9616], ["O", 0.6394, 0.7564, 0.7179], ["O", 0.916, 0.7491, 0.7293], ["O", 0.5102, 0.8879, 0.8418], ["O", 0.6469, 0.3306, 0.9609], ["O", 0.0967, 0.299, 0.9132], ["O", 0.3761, 0.2483, 0.9013], ["Sr", 0.3034, 0.7945, 0.6462], ["O", 0.3573, 0.2317, 0.6094], ["Dy", 0.1574, 0.5223, 0.7749], ["Sr", 0.9095, 0.3339, 0.8886], ["O", 0.2355, 0.1944, 0.6675], ["O", 0.4574, 0.349, 0.7817], ["O", 0.5399, 0.5356, 0.6695], ["O", 0.3798, 0.6236, 0.7866], ["Sr", 0.9149, 0.0385, 0.834], ["Dy", 0.1879, 0.1736, 0.9288], ["Dy", 0.7462, 0.6531, 0.6994], ["O", 0.7409, 0.9032, 0.6098], ["O", 0.663, 0.2708, 0.9033], ["O", 0.7912, 0.1908, 0.8477], ["O", 0.5899, 0.2747, 0.6653], ["Dy", 0.9595, 0.781, 0.6411], ["O", 0.0365, 0.5996, 0.7936], ["Sr", 0.035, 0.4506, 0.6288], ["O", 0.8304, 0.6544, 0.9621], ["Sr", 0.4962, 0.5435, 0.7549], ["Sr", 0.8613, 0.542, 0.7574], ["Sr", 0.1552, 0.8709, 0.8022], ["O", 0.1458, 0.8146, 0.6133], ["O", 0.4031, 0.974, 0.9009], ["O", 0.8371, 0.8212, 0.9126], ["O", 0.6577, 0.5478, 0.8953]]}, "definitions": "The barrier for holes is the channel's valence edge less the insulator's, and that for electrons is the insulator's conduction edge less the channel's. By our own rule, the glass's valence edge passes over one filled level for every 20 anions, which in oxides usually puts it 0.2 to 0.7 eV under the highest, and with nitrogen can put it further. Its conduction edge passes over up to as many empty levels that are spread over fewer than ten atoms.", "run_times": ["r²SCAN and HSE06 on the channel's crystal in our DFT code (4 atoms): 11 s on 16 vCPUs (Intel Xeon).", "melt, quench and vibrations of the glass with PET-MAD, 6 runs (99 atoms): 1,717 to 1,892 s each on 4 vCPUs (AMD EPYC).", "r²SCAN relaxation of the glass in our DFT code, 6 runs (99 atoms): 137 to 1,111 s each on 16 vCPUs (AMD EPYC, Intel Xeon).", "levels of the glass in our DFT code, once with HSE06 and twice with dielectric-dependent PBE0, 6 runs (99 atoms): 268 to 713 s each on 16 vCPUs (AMD EPYC, Intel Xeon).", "melt and quench of the insulator on the channel with PET-MAD, 10 runs (276 atoms): 581 to 1,395 s each on 16 vCPUs (AMD EPYC, Intel Xeon).", "r²SCAN relaxation of the stack in our DFT code, 10 runs (366 atoms): 501 to 1,278 s each on 16 vCPUs (AMD EPYC, Intel Xeon)."]}